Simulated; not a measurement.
{"material": "HfO2 with Mg on 6.25% of the cation sites and Mo on 6.25% of the cation sites, stress-free", "series": ["Fluorite oxides with 2 Mg on cation sites and 2 Mo on cation sites, in a cell of 32 formula units, stress-free: the host changes", "HfO2 with n Mg on cation sites and n Mo on cation sites, in a cell of 32 formula units, stress-free: the number n changes", "HfO2 with 2 X on cation sites and 2 Mo on cation sites, in a cell of 32 formula units, stress-free: the element X changes"], "method": "Plane-wave PAW DFT in our DFT code, with static nuclei, in a neutral periodic cell of 32 formula units, Hf28Mg2Mo2O64. Structures were searched with the learned potential PET-MAD, which also proposed the steps, and relaxed on r²SCAN+rVV10's forces at the k-point (¼, ¼, ¼). Values in r²SCAN, PBEsol and LDA are each relaxed again in that functional, on its own lattice, and HSE06's are single points on the r²SCAN+rVV10 structures. Energies, gaps and charges are taken on four k-points that include Γ, after a search for lower electronic states, which also tries spin in the main method, and in the others if the gap is narrow. A gap is between the last filled and the first empty level there, a defect's included. The smooth cutoff is centred at 570 eV, or 510 eV in HSE06. The cell's edges are free and its angles held, but for the monoclinic phase's own. The polar phase's long axis is a, its polar and spacer layers alternate along b, and its polar axis is c. Space groups are those of the pure oxides. Each phase was tested for a plateau by relaxing its atoms further, towards 0.001 eV/Å, and then its cell if they moved, and any fall of over 0.5 meV per formula unit was kept. The cations are in one fixed quasi-random arrangement. Coordinations are Hoppe's effective ones, with their weighted bond lengths. The search for the tetragonal phase leans against forms in which Hf and Zr lose their eighth bond, and of two searches for a sevenfold phase, one that keeps it whole is preferred to one that half collapses. Two cells' levels are lined up by the mean electrostatic potential at their O atoms. There is no vibrational, surface or interface energy.", "known_errors": ["The checks against measurements give mean differences, for r²SCAN+rVV10 unless another method is named. Our marks were set beforehand. A value's is in brackets, and changes between compositions or stresses have to be within 50% of their size, with 80% going the right way.", "The polar phase's lattice constants, against measured ones of HfO2 with Ce, Y or Zr and of ZrO2: 0.6% off on 16 values (mark 1%). This met our marks.", "The HSE06 gap, against a film of Hf0.5Zr0.5O2: 6% too high on 1 value (mark 10%). This met our marks.", "The tetragonal phase's energy over the monoclinic's at 0 K, against the heats of that change in hot HfO2 and ZrO2: 28% too high on 2 values (mark 30%); the change is 98% off. This missed our marks.", "Whether the dopants with which one lab found a high remanent polarisation (Y, La, Sr, Ba, Nd, Sm and Er) favour polar over monoclinic HfO2, at 6.25%, more than those with a low one (Al, Ga, In, Mg, Co and Ni): 42 of 42 pairs go the right way. This met our marks. The order within either group wasn't tested.", "Which way HfO2's phases move with more Y, Sr, Ba, Mg or Ce, against experiment: 5 of 6 go the right way. This met our marks. The wrong one is Mg's.", "Other dopants weren't checked, nor the effects of vacancies or strain.", "VASP's r²SCAN+rVV10 differs by 6% on 23 energies (of 36 meV per formula unit on average).", "In undoped crystals, on 33 energies (of 47 meV per formula unit on average), the differences from the RPA are 6% for r²SCAN+rVV10, 33% for r²SCAN, 13% for PBEsol, 35% for LDA and 50% for HSE06.", "A doped cell's stress-free phases are searched twice, the second time harder. So a lower form may remain.", "Another quasi-random arrangement of the dopants changed 84 energies between phases by 24% on average, and 28 meV per formula unit at most."], "doubts": ["Some of these results are doubtful; see the notes after them."], "energy_over_the_polar_phase_meV_per_formula_unit": {"monoclinic (P2₁/c)": {"r²SCAN+rVV10": -36.8, "r²SCAN": -52.5, "PBEsol": -52.5, "LDA": -42.4, "HSE06": -59.3, "methods_agree_on_the_sign": "yes"}, "antipolar orthorhombic (Pbca)": {"r²SCAN+rVV10": -11.3, "r²SCAN": -6.3, "PBEsol": -9.1, "LDA": -11.7, "HSE06": -2.4, "methods_agree_on_the_sign": "yes"}, "tetragonal (P4₂/nmc)": {"r²SCAN+rVV10": 27.7, "r²SCAN": 25.2, "PBEsol": 24.5, "LDA": 26.7, "HSE06": 15.3, "methods_agree_on_the_sign": "yes"}, "non-polar orthorhombic (Pbcn)": {"r²SCAN+rVV10": 39.2, "r²SCAN": -3.7, "PBEsol": 36.7, "LDA": 95.4, "HSE06": -28.7, "methods_agree_on_the_sign": "no"}}, "lowest_of_these": {"r²SCAN+rVV10": "monoclinic", "r²SCAN": "monoclinic", "PBEsol": "monoclinic", "LDA": "monoclinic", "HSE06": "monoclinic"}, "r²SCAN+rVV10_over_the_polar_phase_in_two_other_quasi_random_arrangements_searched_once_meV_per_formula_unit": [{"monoclinic": -49.3, "antipolar": -13.6, "tetragonal": 1.6, "Pbcn": 20.0}, {"monoclinic": -30.5, "antipolar": -15.8, "Pbcn": 31.1}], "changes": {"from": "HfO2, stress-free", "the monoclinic (P2₁/c) phase's energy over the polar phase's, in meV per formula unit": {"r²SCAN+rVV10": 7.4, "r²SCAN": 9.2, "PBEsol": 8.3, "LDA": 7.2, "HSE06": 10.0, "methods_agree_on_the_sign": "yes"}, "the antipolar orthorhombic (Pbca) phase's energy over the polar phase's, in meV per formula unit": {"r²SCAN+rVV10": 8.5, "r²SCAN": 9.7, "PBEsol": 7.6, "LDA": 6.9, "HSE06": 11.0, "methods_agree_on_the_sign": "yes"}, "the tetragonal (P4₂/nmc) phase's energy over the polar phase's, in meV per formula unit": {"r²SCAN+rVV10": -53.6, "r²SCAN": -57.5, "PBEsol": -50.8, "LDA": -41.6, "HSE06": -61.9, "methods_agree_on_the_sign": "yes"}, "the non-polar orthorhombic (Pbcn) phase's energy over the polar phase's, in meV per formula unit": {"r²SCAN+rVV10": -26.7, "r²SCAN": -24.1, "PBEsol": -25.9, "LDA": -27.6, "HSE06": -24.6, "methods_agree_on_the_sign": "yes"}, "the polar phase's gap, in eV": {"r²SCAN+rVV10": -2.85, "r²SCAN": -2.82, "PBEsol": -2.51, "LDA": -2.52, "HSE06": -3.02, "methods_agree_on_the_sign": "yes"}, "the polar phase's last filled and first empty levels, in eV": {"HSE06": [0.19, -2.83]}}, "phases": {"polar orthorhombic (Pca2₁)": {"search": "PET-MAD relaxed 51 starts, of which 51 kept this phase, and r²SCAN+rVV10 refined 2.", "r²SCAN+rVV10": {"a_b_c_A": [5.225, 4.995, 5.032], "volume_per_cation_site_A3": 32.84, "by_element": {"Mg": {"coordination": 6.1, "bond_A": 2.135, "bader_charge_e": 1.77}, "Hf": {"coordination": 6.6, "bond_A": 2.124, "bader_charge_e": 2.73}, "Mo": {"coordination": 6.1, "bond_A": 1.961, "bader_charge_e": 2.85}, "O": {"coordination": 3.3, "bond_A": 2.107, "bader_charge_e": -1.34}}, "mean_anion_shifts_from_fluorite_A": {"tetragonal_along_a": 0.359, "polar_along_c": 0.276, "antipolar_along_c": 0.284}, "rms_shift_from_the_pure_phase_A": 0.09}, "r²SCAN": {"a_b_c_A": [5.246, 5.009, 5.049]}, "PBEsol": {"a_b_c_A": [5.222, 4.997, 5.032]}, "LDA": {"a_b_c_A": [5.172, 4.956, 4.986]}, "gap_eV": {"r²SCAN+rVV10": 2.13, "r²SCAN": 2.16, "PBEsol": 1.87, "LDA": 1.85, "HSE06": 3.12}}, "monoclinic (P2₁/c)": {"search": "PET-MAD relaxed 51 starts, of which 51 kept this phase, and r²SCAN+rVV10 refined 2.", "r²SCAN+rVV10": {"a_b_c_A": [5.244, 5.072, 5.162], "angles_deg": [90.0, 90.0, 99.1], "volume_per_cation_site_A3": 33.89, "by_element": {"Mg": {"coordination": 5.6, "bond_A": 2.105, "bader_charge_e": 1.77}, "Hf": {"coordination": 6.6, "bond_A": 2.12, "bader_charge_e": 2.72}, "Mo": {"coordination": 6.2, "bond_A": 1.962, "bader_charge_e": 2.86}, "O": {"coordination": 3.3, "bond_A": 2.107, "bader_charge_e": -1.33}}}, "r²SCAN": {"a_b_c_A": [5.284, 5.097, 5.158], "angles_deg": [90.0, 90.0, 99.3]}, "PBEsol": {"a_b_c_A": [5.256, 5.08, 5.156], "angles_deg": [90.0, 90.0, 99.5]}, "LDA": {"a_b_c_A": [5.198, 5.032, 5.12], "angles_deg": [90.0, 90.0, 99.5]}, "gap_eV": {"r²SCAN+rVV10": 2.04, "r²SCAN": 2.04, "PBEsol": 1.77, "LDA": 1.77, "HSE06": 3.0}, "last_filled_and_first_empty_levels'_shifts_from_the_polar_phase_eV": {"HSE06": [0.02, -0.1]}}, "antipolar orthorhombic (Pbca)": {"search": "PET-MAD relaxed 51 starts, of which 51 kept this phase, and r²SCAN+rVV10 refined 2.", "r²SCAN+rVV10": {"a_b_c_A": [5.199, 4.971, 5.037], "volume_per_cation_site_A3": 32.54, "by_element": {"Mg": {"coordination": 6.4, "bond_A": 2.161, "bader_charge_e": 1.78}, "Hf": {"coordination": 6.7, "bond_A": 2.127, "bader_charge_e": 2.73}, "Mo": {"coordination": 6.4, "bond_A": 1.975, "bader_charge_e": 2.86}, "O": {"coordination": 3.3, "bond_A": 2.111, "bader_charge_e": -1.34}}}, "r²SCAN": {"a_b_c_A": [5.21, 4.986, 5.053]}, "PBEsol": {"a_b_c_A": [5.198, 4.972, 5.037]}, "LDA": {"a_b_c_A": [5.156, 4.929, 4.99]}, "gap_eV": {"r²SCAN+rVV10": 2.17, "r²SCAN": 2.17, "PBEsol": 1.9, "LDA": 1.9, "HSE06": 3.16}, "last_filled_and_first_empty_levels'_shifts_from_the_polar_phase_eV": {"HSE06": [-0.11, -0.07]}}, "tetragonal (P4₂/nmc)": {"search": "PET-MAD relaxed 75 starts, of which 75 kept this phase, and r²SCAN+rVV10 refined 8.", "r²SCAN+rVV10": {"a_b_c_A": [5.162, 5.061, 5.055], "volume_per_cation_site_A3": 33.01, "by_element": {"Mg": {"coordination": 5.9, "bond_A": 2.15, "bader_charge_e": 1.78}, "Hf": {"coordination": 6.7, "bond_A": 2.132, "bader_charge_e": 2.73}, "Mo": {"coordination": 4.5, "bond_A": 1.839, "bader_charge_e": 2.83}, "O": {"coordination": 3.2, "bond_A": 2.099, "bader_charge_e": -1.34}}, "rms_shift_from_the_pure_phase_A": 0.31, "share_of_Hf_and_Zr_with_eight_bonds_of_those_that_vacancies_allow": 0.43}, "r²SCAN": {"a_b_c_A": [5.188, 5.071, 5.066]}, "PBEsol": {"a_b_c_A": [5.153, 5.061, 5.057]}, "LDA": {"a_b_c_A": [5.092, 5.019, 5.019]}, "gap_eV": {"r²SCAN+rVV10": 2.52, "r²SCAN": 2.56, "PBEsol": 2.25, "LDA": 2.21, "HSE06": 3.53}, "last_filled_and_first_empty_levels'_shifts_from_the_polar_phase_eV": {"HSE06": [-0.14, 0.26]}}, "non-polar orthorhombic (Pbcn)": {"search": "PET-MAD relaxed 51 starts, of which 51 kept this phase, and r²SCAN+rVV10 refined 2.", "r²SCAN+rVV10": {"a_b_c_A": [5.704, 4.877, 5.183], "volume_per_cation_site_A3": 36.05, "by_element": {"Mg": {"coordination": 5.8, "bond_A": 2.1, "bader_charge_e": 1.77}, "Hf": {"coordination": 5.7, "bond_A": 2.074, "bader_charge_e": 2.73}, "Mo": {"coordination": 5.4, "bond_A": 1.896, "bader_charge_e": 2.9}, "O": {"coordination": 2.8, "bond_A": 2.055, "bader_charge_e": -1.34}}}, "r²SCAN": {"a_b_c_A": [5.736, 4.88, 5.203]}, "PBEsol": {"a_b_c_A": [5.71, 4.879, 5.183]}, "LDA": {"a_b_c_A": [5.633, 4.856, 5.129]}, "gap_eV": {"r²SCAN+rVV10": 2.48, "r²SCAN": 2.5, "PBEsol": 2.24, "LDA": 2.25, "HSE06": 3.46}, "last_filled_and_first_empty_levels'_shifts_from_the_polar_phase_eV": {"HSE06": [-0.28, 0.05]}}}, "r²SCAN+rVV10_structure_of_the_polar_phase": {"cell_A": [[10.45, 0.0, 0.0], [0.0, 9.991, 0.0], [0.0, 0.0, 10.065]], "fractional_positions": {"Mg": "0.0169 0.0048 0.0076; 0.5272 0.4960 0.5079", "Hf": "0.0184 0.0107 0.4975; 0.9829 0.2383 0.2470; 0.9861 0.2367 0.7505; 0.0130 0.5097 0.0010; 0.0123 0.5089 0.5003; 0.9822 0.7472 0.2537; 0.9797 0.7461 0.7551; 0.2317 0.0116 0.2439; 0.2302 0.0083 0.7524; 0.2610 0.2367 0.9922; 0.2703 0.2430 0.4977; 0.2311 0.5053 0.7517; 0.2686 0.7482 0.9935; 0.2623 0.7425 0.5010; 0.5140 0.0096 0.0029; 0.5136 0.0079 0.4940; 0.4886 0.2461 0.2584; 0.4845 0.2401 0.7492; 0.5158 0.5075 0.9970; 0.4859 0.7392 0.2502; 0.7361 0.0120 0.2473; 0.7398 0.0109 0.7570; 0.7684 0.2412 0.0014; 0.7668 0.2421 0.5014; 0.7300 0.5107 0.2524; 0.7325 0.5056 0.7485; 0.7713 0.7482 0.0012; 0.7621 0.7399 0.4985", "Mo": "0.2319 0.5126 0.2482; 0.4848 0.7325 0.7395", "O": "0.1341 0.1555 0.1268; 0.1201 0.1472 0.3737; 0.1334 0.1434 0.6223; 0.1242 0.1500 0.8700; 0.0692 0.4218 0.1916; 0.1875 0.4169 0.4180; 0.0673 0.4082 0.6778; 0.1843 0.4144 0.9334; 0.1459 0.6403 0.1323; 0.1124 0.6443 0.3751; 0.1363 0.6406 0.6257; 0.1141 0.6456 0.8790; 0.0703 0.9090 0.1869; 0.1865 0.9106 0.4291; 0.0712 0.9047 0.6734; 0.1847 0.9102 0.9269; 0.3823 0.1217 0.1261; 0.3686 0.1012 0.3739; 0.3830 0.1001 0.6246; 0.3688 0.1004 0.8757; 0.3079 0.3625 0.1885; 0.4326 0.3374 0.4314; 0.3157 0.3392 0.6799; 0.4295 0.3403 0.9303; 0.3799 0.6010 0.1241; 0.3451 0.6092 0.3616; 0.3946 0.6111 0.6232; 0.3691 0.6089 0.8669; 0.3244 0.8481 0.1669; 0.4323 0.8349 0.4309; 0.3214 0.8294 0.6891; 0.4398 0.8347 0.9176; 0.6332 0.1465 0.1257; 0.6176 0.1438 0.3749; 0.6328 0.1322 0.6263; 0.6141 0.1460 0.8772; 0.5634 0.4108 0.1762; 0.6866 0.4043 0.4241; 0.5710 0.4049 0.6875; 0.6849 0.4158 0.9331; 0.6310 0.6461 0.1197; 0.6156 0.6458 0.3740; 0.6283 0.6505 0.6304; 0.6063 0.6511 0.8661; 0.5651 0.9123 0.1839; 0.6822 0.9117 0.4341; 0.5563 0.8897 0.6872; 0.6817 0.9150 0.9354; 0.8810 0.1058 0.1241; 0.8686 0.1060 0.3741; 0.8860 0.1013 0.6248; 0.8626 0.1143 0.8707; 0.8216 0.3458 0.1783; 0.9380 0.3365 0.4329; 0.8180 0.3386 0.6797; 0.9371 0.3417 0.9314; 0.8878 0.6111 0.1258; 0.8649 0.6037 0.3762; 0.8810 0.6055 0.6257; 0.8626 0.6044 0.8767; 0.8138 0.8392 0.1840; 0.9315 0.8394 0.4329; 0.8110 0.8399 0.6813; 0.9294 0.8435 0.9261"}}, "notes_on_the_results": {"doubts": ["The cell that is listed as tetragonal is so only on average. It has distorted with the cell's own period, and only 43% of the Hf and Zr that could have eight bonds keep them. An undistorted tetragonal phase would lie higher."]}, "run_times": ["one phase's search with PET-MAD, and its r²SCAN+rVV10 relaxations in our DFT code, 20 runs (96 atoms): 173 to 1,329 s each on 8 vCPUs (AMD EPYC, AMD EPYC 9755, Intel Xeon, Intel Xeon 6975P-C).", "tighter r²SCAN+rVV10 relaxations of the phases in our DFT code, 14 runs (96 atoms): 73 to 145 s each on 8 vCPUs (AMD EPYC 9755, Intel Xeon 6975P-C).", "r²SCAN+rVV10 single points in our DFT code, with a search for lower electronic states and Bader charges (96 atoms): 2,801 s on 8 vCPUs (AMD EPYC 9755).", "the phases, bands and saddle relaxed again in r²SCAN, in our DFT code, with steps from PET-MAD (96 atoms): 2,854 s on 8 vCPUs (AMD EPYC 9755).", "tighter r²SCAN relaxations of the phases in our DFT code (96 atoms): 358 s on 8 vCPUs (AMD EPYC 9755).", "r²SCAN single points in our DFT code, with a search for lower electronic states (96 atoms): 902 s on 8 vCPUs (AMD EPYC 9755).", "the phases, bands and saddle relaxed again in PBEsol, in our DFT code, with steps from PET-MAD (96 atoms): 2,121 s on 8 vCPUs (AMD EPYC 9755).", "tighter PBEsol relaxations of the phases in our DFT code (96 atoms): 292 s on 8 vCPUs (AMD EPYC 9755).", "PBEsol single points in our DFT code, with a search for lower electronic states (96 atoms): 271 s on 8 vCPUs (AMD EPYC 9755).", "the phases, bands and saddle relaxed again in LDA, in our DFT code, with steps from PET-MAD (96 atoms): 2,330 s on 8 vCPUs (AMD EPYC 9755).", "tighter LDA relaxations of the phases in our DFT code (96 atoms): 257 s on 8 vCPUs (AMD EPYC 9755).", "LDA single points in our DFT code, with a search for lower electronic states (96 atoms): 260 s on 8 vCPUs (AMD EPYC 9755).", "HSE06 single points in our DFT code, with a search for lower electronic states, 2 runs (96 atoms): 81 to 94 s each on one H100.", "r²SCAN+rVV10 single points in our DFT code, with a search for lower electronic states, 3 runs (96 atoms): 212 to 369 s each on 8 vCPUs (AMD EPYC 9755)."]}